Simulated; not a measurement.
{"property": "binding energies and charge levels of a defect pair", "host": "monoclinic HfO₂", "formula": "HfO2", "space_group": "P2_1/c", "defect": "N on a site of O next to N on a site of O", "symbol": "N_O–N_O", "method": "The defects' values and the gaps are calculated by DFT, and not measured. The main ones are the hybrid HSE06's, with PBE0's and r²SCAN's beside them where those were obtained. The program is the DFT code, a plane-wave PAW code, at 420 eV, with one mean-value k-point in each supercell. In every functional the cell is held at r²SCAN's lattice, and the host's sites and the distances between them are r²SCAN's. At each charge r²SCAN relaxed many starts in the small cell (sites, bonds made or broken, spins and random moves), and the best of those in the main cell. HSE06 then relaxed the best few at the charges that might be stable, with further starts where a carrier might settle on one atom. PBE0, whose gap is wider, relaxed HSE06's lowest states again. Charged cells have Kumagai and Oba's correction (Phys. Rev. B 89, 195205), by our own code, with the static permittivity. Band edges are the perfect crystal's in the same functional, a hybrid's from a coarse mesh plus r²SCAN's change to a fine one, and they aren't shifted to the measured gap. As a check of the size, r²SCAN's lowest structures were relaxed again in the large cell. There is no spin–orbit coupling, dispersion term or vibrational energy. Each run's spin is collinear and fixed. Open shells with no net spin were tried only on dangling bonds in a covalent crystal, or where some moments had turned over by themselves. Holes on separate anions were mostly tried only with parallel spins, so their net spin is undecided.", "known_error": "Against 60 measured levels of pairs, most of them in Si and none a deep one in an oxide, this method's HSE06 missed by 0.09 eV on average and by at most 0.42, so close levels or spins may be in the wrong order, and 14 of the 60 came out metastable or at or beyond a band's edge. Against 18 measured binding energies HSE06 missed by 0.21 eV on average and by at most 0.74, nearly always binding too strongly. Other functionals' values weren't checked against measurements. Levels in wide-gap oxides and nitrides are probably less sure, since they move with the share of exact exchange. The large cell moved about 95% of r²SCAN's levels and bindings by 0.09 eV or less, though it tends to move a layered host's further. Searching 61 defects again, with three times the random moves, found a lower state in HSE06 for 5 of them, by 0.2 to 0.5 eV, and at 7 of 183 stable charges.", "definitions": "The two parts are nearest neighbours of their kinds of site, and an interstitial lies beside its partner or on an atom beside it. A binding energy is the separate parts' energy less the pair's, so it's positive where they attract. At a fixed charge the parts share it in the cheapest way that their counted states allow, which may leave a hole (h⁺) or an electron (e⁻) to the crystal. At a given Fermi level each has its own stable charge, and electrons come and go at that level. A neutral defect is the lowest of its neutral state and its charged ones with their carriers given to the crystal, at the band's edge or self-trapped. Each charge has the lowest sites, shape and spin that were found for it, so a level may join states on unlike sites. Levels are thermodynamic. Stable charges, structures and unlabelled values are HSE06's. A level at or just beyond an edge is of a localised state, and may lie inside the real gap, above all where HSE06's is too narrow. Another functional's values are for the same charges, from its own valence band, and may lie outside its own gap. They're left out where no such state was obtained in it, or its lowest isn't counted. A state isn't counted if a carrier has over 30% of its weight spread on the far half of the atoms, so shallow, hydrogen-like levels are missing, and such a donor or acceptor shows as charged across the gap. Nor is one in which the host breaks down at an extreme charge, by joining its anions with more holes than the parts bring or by further atoms leaving their sites, though most that have a milder charge's shape do count, as do most pairs with v_O at +2. Such states weren't searched in full. A state's energy is its cell's less the perfect cell's, with its electrons exchanged at the valence band's top and no reservoir for its atoms. Its nearest atoms are in Å from its middle. An atom's moment is the spin in its share of the cell, which can be a neighbour's dangling bond's. A small v is a vacancy.", "notes_with_values_in_HSE06_unless_they_name_another_method": ["Some of these results are doubtful; see the notes after them."], "band_gap_eV": {"HSE06": 5.69, "PBE0": 6.45, "r2SCAN": 4.59}, "binding_energies": {"at_fixed_charge": [{"reaction": "N_O(+2) + N_O(+4) → N_O–N_O(+6)", "binding_eV": {"HSE06": 1.48, "PBE0": 1.47, "r2SCAN": 1.52, "r2SCAN_in_the_large_cell": 1.48}}, {"reaction": "N_O(+2) + N_O(+2) → N_O–N_O(+4)", "binding_eV": {"HSE06": 3.24, "PBE0": 3.24, "r2SCAN": 3.43, "r2SCAN_in_the_large_cell": 3.4}}, {"reaction": "N_O(+1) + N_O(+2) → N_O–N_O(+3)", "binding_eV": {"HSE06": 3.72, "PBE0": 3.73, "r2SCAN": 3.88, "r2SCAN_in_the_large_cell": 3.85}}, {"reaction": "N_O(0) + N_O(+2) → N_O–N_O(+2)", "binding_eV": {"HSE06": 3.38, "PBE0": 3.38, "r2SCAN": 3.33, "r2SCAN_in_the_large_cell": 3.32}}, {"reaction": "N_O(-1) + N_O(+2) → N_O–N_O(+1)", "binding_eV": {"HSE06": 2.45, "PBE0": 2.46, "r2SCAN": 2.43, "r2SCAN_in_the_large_cell": 2.43}}, {"reaction": "N_O(-1) + N_O(-1) → N_O–N_O(-2)", "binding_eV": {"HSE06": -0.24, "PBE0": -0.24, "r2SCAN": -0.23, "r2SCAN_in_the_large_cell": -0.24}}], "by_fermi_level_in_HSE06": [{"fermi_level": "the host's own trapped hole's", "reaction": "N_O(+6) + N_O(+6) + 6 e⁻ → N_O–N_O(+6)", "binding_eV": {"HSE06": -1.91}}, {"fermi_level": "mid-gap", "reaction": "N_O(-1) + N_O(-1) → N_O–N_O(-2)", "binding_eV": {"HSE06": -0.24}}, {"fermi_level": "the conduction band's bottom", "reaction": "N_O(-1) + N_O(-1) → N_O–N_O(-2)", "binding_eV": {"HSE06": -0.24}}], "between_neutral_defects_in_HSE06": {"binding_eV": {"HSE06": 1.48}, "with_their_carriers_in_the_crystal": []}, "further_apart_in_r2SCAN": {"charge": -2, "about": "Some pairings beyond nearest neighbours, on the nearest pair's kinds of site, each relaxed once at its spin, with no search. A negative energy means that it's bound more strongly.", "pairings": [{"sites_apart_Å": 3.64, "energy_above_the_nearest_pair_eV": {"r2SCAN": -0.02}}, {"sites_apart_Å": 3.64, "energy_above_the_nearest_pair_eV": {"r2SCAN": -0.01}}, {"sites_apart_Å": 3.84, "energy_above_the_nearest_pair_eV": {"r2SCAN": -0.04}}]}}, "stable_charges_in_HSE06": [6, 4, 3, 2, 1, -2], "charge_transition_levels": [{"transition": "(+6/+4)", "above_valence_band_eV": {"HSE06": 0.38, "PBE0": 0.76, "r2SCAN": -0.53, "r2SCAN_in_the_large_cell": -0.54}, "below_conduction_band_in_HSE06_eV": 5.31}, {"transition": "(+4/+3)", "above_valence_band_eV": {"HSE06": 1.33, "PBE0": 1.71, "r2SCAN": 0.65, "r2SCAN_in_the_large_cell": 0.65}, "below_conduction_band_in_HSE06_eV": 4.35}, {"transition": "(+3/+2)", "above_valence_band_eV": {"HSE06": 2.09, "PBE0": 2.47, "r2SCAN": 1.36, "r2SCAN_in_the_large_cell": 1.34}, "below_conduction_band_in_HSE06_eV": 3.6}, {"transition": "(+2/+1)", "above_valence_band_eV": {"HSE06": 2.51, "PBE0": 2.9, "r2SCAN": 1.79, "r2SCAN_in_the_large_cell": 1.79}, "below_conduction_band_in_HSE06_eV": 3.18}, {"transition": "(+1/-2)", "above_valence_band_eV": {"HSE06": 2.61, "PBE0": 3.0, "r2SCAN": 1.82, "r2SCAN_in_the_large_cell": 1.83}, "below_conduction_band_in_HSE06_eV": 3.07}], "levels_of_metastable_charges_between": [{"transition": "(+6/+5)", "above_valence_band_eV": {"HSE06": 1.33}, "below_conduction_band_in_HSE06_eV": 4.35}, {"transition": "(+1/0)", "above_valence_band_eV": {"HSE06": 2.96, "r2SCAN": 2.17}, "below_conduction_band_in_HSE06_eV": 2.73}, {"transition": "(0/-1)", "above_valence_band_eV": {"HSE06": 2.93, "r2SCAN": 1.98}, "below_conduction_band_in_HSE06_eV": 2.75}, {"transition": "(-1/-2)", "above_valence_band_eV": {"HSE06": 1.95, "r2SCAN": 1.3}, "below_conduction_band_in_HSE06_eV": 3.74}], "parts_alone": {"N_O": {"stable_charges_in_HSE06": [6, 5, 4, 2, -1], "charge_transition_levels": [{"transition": "(+6/+5)", "above_valence_band_eV": {"HSE06": 0.22, "PBE0": 0.6, "r2SCAN": -0.72, "r2SCAN_in_the_large_cell": -0.7}, "below_conduction_band_in_HSE06_eV": 5.47}, {"transition": "(+5/+4)", "above_valence_band_eV": {"HSE06": 0.53, "PBE0": 0.91, "r2SCAN": -0.15, "r2SCAN_in_the_large_cell": -0.15}, "below_conduction_band_in_HSE06_eV": 5.15}, {"transition": "(+4/+2)", "above_valence_band_eV": {"HSE06": 1.26, "PBE0": 1.64, "r2SCAN": 0.43, "r2SCAN_in_the_large_cell": 0.42}, "below_conduction_band_in_HSE06_eV": 4.43}, {"transition": "(+2/-1)", "above_valence_band_eV": {"HSE06": 1.71, "PBE0": 2.1, "r2SCAN": 0.93, "r2SCAN_in_the_large_cell": 0.94}, "below_conduction_band_in_HSE06_eV": 3.97}], "levels_of_metastable_charges_between": [{"transition": "(+4/+3)", "above_valence_band_eV": {"HSE06": 1.31, "PBE0": 1.7, "r2SCAN": 0.51, "r2SCAN_in_the_large_cell": 0.51}, "below_conduction_band_in_HSE06_eV": 4.37}, {"transition": "(+3/+2)", "above_valence_band_eV": {"HSE06": 1.21, "PBE0": 1.58, "r2SCAN": 0.35, "r2SCAN_in_the_large_cell": 0.33}, "below_conduction_band_in_HSE06_eV": 4.48}, {"transition": "(+2/+1)", "above_valence_band_eV": {"HSE06": 1.81, "PBE0": 2.2, "r2SCAN": 1.09, "r2SCAN_in_the_large_cell": 1.09}, "below_conduction_band_in_HSE06_eV": 3.87}, {"transition": "(+1/0)", "above_valence_band_eV": {"HSE06": 1.75, "PBE0": 2.12, "r2SCAN": 0.8, "r2SCAN_in_the_large_cell": 0.82}, "below_conduction_band_in_HSE06_eV": 3.94}, {"transition": "(0/-1)", "above_valence_band_eV": {"HSE06": 1.58, "PBE0": 1.98, "r2SCAN": 0.89, "r2SCAN_in_the_large_cell": 0.9}, "below_conduction_band_in_HSE06_eV": 4.11}]}}, "states": [{"method": "HSE06", "charge": 6, "stable_for_fermi_levels_eV": [0.0, 0.38], "net_spin_μB": 0, "structure": "One N lies between the sites, with 1 N at 1.24 Å, 1 O at 1.31 Å and 4 Hf at 2.52 to 2.90 Å. One N lies between the sites, with 1 N at 1.24 Å, 1 O at 1.34 Å and 3 Hf at 2.50 to 2.86 Å. A 3-fold site of O is empty, 1.36 Å from the N and 2.36 Å from the N. A 3-fold site of O is empty, 2.28 Å from the N and 1.38 Å from the N. The two empty sites are 2.83 Å apart. Those two atoms are 1.24 Å apart. Of the host's other atoms, these have drawn apart: Hf–O from 2.14 to 2.81 Å.", "energy_eV": {"HSE06": 361.741}, "of_which_Kumagai_Oba_correction_eV": 3.29, "nearest_atoms": ["N 0.02 0.40 -0.69", "N 0.17 -0.78 -0.34", "O 0.07 0.60 -1.99", "O 0.43 -1.61 -1.35", "O 2.20 -1.55 1.83", "Hf 1.54 2.65 0.33", "Hf 0.97 -0.35 3.01", "Hf 1.48 -2.85 0.29", "O -0.70 0.65 2.23", "Hf -1.24 2.39 -1.94", "Hf -1.93 -0.08 0.83", "O -2.54 1.09 -0.82", "O 0.57 3.13 -1.48", "O 2.50 1.03 -0.92", "O -2.27 -1.51 -0.66", "O 0.13 3.91 1.04", "O -0.28 -1.85 3.54", "O -0.37 -3.57 0.05", "Hf 2.10 -0.43 -2.42", "O 2.89 -1.54 -0.75", "O 1.97 1.11 1.68", "O -2.19 3.70 -0.70"], "next_state_found": {"method": "HSE06", "higher_by_eV": {"HSE06": 0.47}, "net_spin_μB": 0, "structure": "One N lies between the sites, with 1 N at 1.20 Å, 2 O at 1.31 to 1.32 Å and 3 Hf at 2.50 to 2.86 Å. One N lies between the sites, with 1 N at 1.20 Å, 5 O at 2.22 to 2.69 Å and 3 Hf at 2.31 to 2.79 Å. A 3-fold site of O is empty, 2.35 Å from the N and 1.90 Å from the N. A 3-fold site of O is empty, 2.11 Å from the N and 1.12 Å from the N. The two empty sites are 2.79 Å apart. Those two atoms are 1.20 Å apart."}}, {"method": "HSE06", "charge": 5, "stable_for_fermi_levels_eV": null, "net_spin_μB": 1, "structure": "One N lies between the sites, with 1 N at 1.35 Å, 1 O at 1.37 Å and 4 Hf at 2.40 to 2.80 Å. One N lies between the sites, with 1 N at 1.35 Å, 1 O at 1.40 Å and 3 Hf at 2.38 to 2.84 Å. A 3-fold site of O is empty, 1.23 Å from the N and 2.36 Å from the N. A 3-fold site of O is empty, 2.24 Å from the N and 1.23 Å from the N. The two empty sites are 2.83 Å apart. Those two atoms are 1.35 Å apart. Of the host's other atoms, these have drawn apart: Hf–O from 2.14 to 2.87 Å. Its largest moments, in μB, are 0.41 on N and 0.35 on N.", "energy_eV": {"HSE06": 363.075}, "of_which_Kumagai_Oba_correction_eV": 2.268}, {"method": "HSE06", "charge": 4, "stable_for_fermi_levels_eV": [0.38, 1.33], "net_spin_μB": 0, "structure": "One N lies between the sites, with 1 N at 1.10 Å, 7 O at 2.41 to 2.98 Å and 4 Hf at 2.56 to 2.96 Å. One N lies between the sites, with 1 N at 1.10 Å, 8 O at 2.35 to 2.98 Å and 3 Hf at 2.44 to 2.97 Å. A 3-fold site of O is empty, 1.13 Å from the N and 2.11 Å from the N. A 3-fold site of O is empty, 1.98 Å from the N and 1.02 Å from the N. The two empty sites are 2.83 Å apart. Those two atoms are 1.10 Å apart.", "energy_eV": {"HSE06": 362.498}, "of_which_Kumagai_Oba_correction_eV": 1.536, "nearest_atoms": ["N 0.16 0.44 -0.37", "N 0.17 -0.63 -0.11", "O 2.09 -1.63 1.56", "Hf 1.38 -2.88 -0.10", "O -2.52 0.99 -1.07", "Hf 1.49 2.58 0.06", "Hf 0.88 -0.47 2.78", "Hf -1.22 2.14 -2.29", "O 0.56 -2.08 -1.90", "O -0.86 0.52 2.06", "O 2.38 0.94 -1.17", "O 0.52 3.05 -1.75", "Hf -2.12 -0.18 0.62", "O 0.00 0.56 -2.84", "O 1.90 1.04 1.45", "O -0.48 -3.64 -0.16", "O 0.08 3.84 0.77", "O -0.36 -1.97 3.29", "O -2.32 -1.59 -0.90", "O -2.23 3.59 -0.99", "Hf 1.75 -0.55 -2.66", "O 2.85 -1.59 -0.99"], "next_state_found": {"method": "HSE06", "higher_by_eV": {"HSE06": 0.18}, "net_spin_μB": 0, "structure": "One N lies 0.90 Å from a 3-fold site of O, with 1 N at 1.10 Å, 3 Hf at 2.32 to 2.98 Å and 7 O at 2.32 to 2.93 Å. One N lies between the sites, with 1 N at 1.10 Å, 4 Hf at 2.37 to 3.04 Å and 6 O at 2.38 to 2.91 Å. A 3-fold site of O is empty, 2.18 Å from the N and 1.19 Å from the N. Those two atoms are 1.10 Å apart."}}, {"method": "HSE06", "charge": 3, "stable_for_fermi_levels_eV": [1.33, 2.09], "net_spin_μB": 1, "structure": "One N lies 0.97 Å from a 3-fold site of O, with 1 N at 1.16 Å, 3 Hf at 2.28 to 2.87 Å and 5 O at 2.59 to 2.81 Å. One N lies 0.97 Å from a 3-fold site of O, with 1 N at 1.16 Å, 3 Hf at 2.33 to 2.84 Å and 7 O at 2.47 to 2.99 Å. Those two atoms are 1.16 Å apart. Its largest moments, in μB, are 0.40 on N and 0.38 on N.", "energy_eV": {"HSE06": 363.831}, "of_which_Kumagai_Oba_correction_eV": 0.857, "nearest_atoms": ["N -0.11 0.56 -0.12", "N 0.11 -0.56 0.12", "Hf -2.12 -0.16 0.67", "Hf 1.32 2.55 0.15", "O 0.43 -2.07 -1.80", "Hf 1.23 -2.79 0.04", "O -1.01 0.53 2.30", "O 2.28 0.96 -1.07", "O 1.79 1.05 1.59", "O -0.16 0.57 -2.72", "O 2.02 -1.63 1.72", "O -2.75 0.99 -1.00", "Hf 0.75 -0.44 2.88", "Hf -1.37 2.13 -2.16", "O -2.47 -1.57 -0.82", "O 0.37 3.07 -1.65", "O 2.74 -1.57 -0.86"], "next_state_found": {"method": "HSE06", "higher_by_eV": {"HSE06": 0.18}, "net_spin_μB": 1, "structure": "One N lies between the sites, with 1 N at 1.17 Å, 2 Hf at 2.32 to 2.39 Å and 5 O at 2.47 to 2.89 Å. One N lies 0.90 Å from a 3-fold site of O, with 1 N at 1.17 Å, 4 Hf at 2.37 to 3.03 Å and 6 O at 2.47 to 3.01 Å. A 3-fold site of O is empty, 1.04 Å from the N and 2.14 Å from the N. Those two atoms are 1.17 Å apart. Its largest moments, in μB, are 0.42 on N and 0.41 on N."}}, {"method": "HSE06", "charge": 2, "stable_for_fermi_levels_eV": [2.09, 2.51], "net_spin_μB": 2, "structure": "One N lies 0.78 Å from a 3-fold site of O, with 1 N at 1.26 Å, 3 Hf at 2.26 to 2.35 Å and 4 O at 2.59 to 2.65 Å. One N lies 0.94 Å from a 3-fold site of O, with 1 N at 1.26 Å, 2 Hf at 2.21 to 2.26 Å and 5 O at 2.63 to 2.85 Å. Those two atoms are 1.26 Å apart. Its largest moments, in μB, are 0.85 on N and 0.74 on N.", "energy_eV": {"HSE06": 365.917}, "of_which_Kumagai_Oba_correction_eV": 0.382, "nearest_atoms": ["N -0.05 -0.19 0.60", "N 0.05 0.19 -0.60", "Hf -1.26 -1.58 -0.86", "Hf 1.92 1.29 -1.20", "Hf -1.62 0.89 1.83", "Hf 1.44 -1.82 1.33", "O 0.56 -2.44 -0.53", "O -2.63 -0.29 0.20", "O 2.54 -0.24 0.14", "O 0.11 1.97 2.12", "O 0.65 2.78 -0.55", "O -2.07 -0.34 -2.43", "O 2.01 -0.34 2.73", "O -0.72 0.00 3.51"], "next_state_found": {"method": "HSE06", "higher_by_eV": {"HSE06": 0.07}, "net_spin_μB": 0, "structure": "One N lies 0.89 Å from a 3-fold site of O, with 1 N at 1.24 Å, 3 Hf at 2.13 to 2.87 Å and 4 O at 2.58 to 2.70 Å. One N lies 0.93 Å from a 3-fold site of O, with 1 N at 1.24 Å, 3 Hf at 2.19 to 2.75 Å and 4 O at 2.54 to 2.73 Å. Those two atoms are 1.24 Å apart."}}, {"method": "HSE06", "charge": 1, "stable_for_fermi_levels_eV": [2.51, 2.61], "net_spin_μB": 1, "structure": "One N lies 0.88 Å from a 3-fold site of O, with 1 N at 1.36 Å, 2 Hf at 2.10 to 2.19 Å and 3 O at 2.63 to 2.72 Å. One N lies 0.67 Å from a 3-fold site of O, with 1 N at 1.36 Å, 3 Hf at 2.19 to 2.20 Å and 4 O at 2.56 to 2.76 Å. Those two atoms are 1.36 Å apart. Its largest moments, in μB, are 0.60 on N and 0.24 on N.", "energy_eV": {"HSE06": 368.426}, "of_which_Kumagai_Oba_correction_eV": 0.099, "nearest_atoms": ["N 0.08 0.23 -0.63", "N -0.08 -0.23 0.63", "Hf -1.24 -1.40 -0.82", "Hf 1.88 1.36 -1.15", "Hf 1.39 -1.70 1.32", "Hf -1.55 0.93 1.79", "O 0.57 -2.41 -0.53", "O 2.56 -0.15 0.17", "O -2.71 -0.17 0.19", "O 0.66 2.88 -0.52", "O 0.13 2.07 2.15", "O -2.11 -0.24 -2.43", "O -0.71 0.10 3.53"], "next_state_found": {"method": "HSE06", "higher_by_eV": {"HSE06": 0.17}, "net_spin_μB": 1, "structure": "One N lies 0.73 Å from a 3-fold site of O, with 1 N at 1.36 Å, 3 Hf at 2.14 to 2.35 Å and 4 O at 2.61 to 2.75 Å. One N lies 0.88 Å from a 3-fold site of O, with 1 N at 1.36 Å, 3 Hf at 2.09 to 2.84 Å and 3 O at 2.60 to 2.68 Å. Those two atoms are 1.36 Å apart. Its largest moments, in μB, are 0.51 on N and 0.32 on N."}}, {"method": "HSE06", "charge": 0, "stable_for_fermi_levels_eV": null, "net_spin_μB": 0, "structure": "One N lies between the sites, with 1 N at 1.48 Å, 3 Hf at 2.10 to 2.42 Å and 1 O at 2.72 Å. One N lies 0.33 Å from a 3-fold site of O, with 1 N at 1.48 Å, 3 Hf at 2.05 to 2.12 Å and 1 O at 2.53 Å. A 3-fold site of O is empty, 1.24 Å from the N and 2.51 Å from the N. Those two atoms are 1.48 Å apart.", "energy_eV": {"HSE06": 371.383}, "of_which_Kumagai_Oba_correction_eV": 0}, {"method": "HSE06", "charge": -1, "stable_for_fermi_levels_eV": null, "net_spin_μB": 1, "structure": "One N lies on a 4-fold site of O, with 4 Hf at 2.11 to 2.25 Å, 1 N at 2.46 Å and 3 O at 2.60 to 2.71 Å. One N lies on a 4-fold site of O, with 4 Hf at 2.11 to 2.25 Å, 1 N at 2.46 Å and 3 O at 2.60 to 2.71 Å. Those two atoms are 2.46 Å apart. Its largest moments, in μB, are 0.43 on N and 0.42 on N.", "energy_eV": {"HSE06": 374.316}, "of_which_Kumagai_Oba_correction_eV": 0.093}, {"method": "HSE06", "charge": -2, "stable_for_fermi_levels_eV": [2.61, 5.69], "net_spin_μB": 0, "structure": "One N lies on a 4-fold site of O, with 4 Hf at 2.10 to 2.15 Å and 3 O at 2.56 to 2.66 Å. One N lies on a 4-fold site of O, with 4 Hf at 2.08 to 2.18 Å and 3 O at 2.58 to 2.69 Å. Those two atoms are 2.72 Å apart.", "energy_eV": {"HSE06": 376.265}, "of_which_Kumagai_Oba_correction_eV": 0.352, "nearest_atoms": ["N 0.22 0.04 -1.34", "N -0.22 -0.04 1.34", "Hf 0.42 -1.48 2.71", "Hf -1.74 1.05 2.29", "Hf 0.81 1.42 0.13", "Hf 1.26 -1.45 -2.44", "Hf -1.28 -1.03 -0.28", "Hf -0.88 1.06 -2.88", "O -2.16 -0.38 -2.19", "O -2.59 0.41 0.43", "O -0.30 2.61 -1.51", "O -0.70 -2.61 1.11", "O 0.67 -0.04 -3.96", "O -0.66 0.03 4.00", "O -0.71 2.66 1.12", "O -0.26 -2.67 -1.49", "O 2.17 -0.43 3.04", "O 1.64 2.18 2.05", "O 2.07 -2.19 -0.59"]}], "search": {"charges_tried": [-4, -3, -2, -1, 0, 1, 2, 3, 4, 5, 6, 7, 8], "r2SCAN_relaxations_in_the_small_cell": 890, "r2SCAN_relaxations_in_the_main_cell": 83, "HSE06_relaxations": 36}, "host_crystal": {"lattice": "relaxed in r²SCAN", "primitive_cell_Å": ["5.1140 0.0000 -0.0063", "0.0000 5.1815 0.0000", "-0.8642 0.0000 5.2243"], "atoms_Å": ["Hf 0.8923 0.2168 1.5230", "Hf 3.3574 4.9648 3.6950", "Hf 3.7896 2.8075 1.0828", "Hf 0.4602 2.3740 4.1351", "O -0.1845 3.8465 2.7241", "O 4.4343 1.3350 2.4938", "O 4.0022 1.2557 5.1060", "O 0.2476 3.9258 0.1120", "O 1.6318 0.8613 3.4243", "O 2.6180 4.3202 1.7937", "O 2.1859 3.4521 4.4058", "O 2.0639 1.7294 0.8121"], "static_permittivity_in_r2SCAN_xx_yy_zz": [19.8, 18.3, 15.0], "supercells": {"small": {"atoms": 96, "nearest_image_Å": 10.6}, "main": {"atoms": 144, "nearest_image_Å": 12.4, "matrix": [[-1, 2, -1], [1, 2, 1], [2, -1, -1]], "k_point": [0.23, -0.23, -0.208]}, "large": {"atoms": 288, "nearest_image_Å": 15.9}}}, "notes_on_the_results": {"notes_with_values_in_HSE06_unless_they_name_another_method": ["N_O–N_O(+6) has a charge correction of 3.3 eV, so its energy is less sure.", "N_O–N_O(+6) fits a point charge poorly, so its correction may be off by 0.2 eV, by a rough estimate.", "N_O–N_O(+2) has another spin within 0.1 eV, so its spin is undecided.", "N_O(+6) has more of the host's atoms off their sites than at -1, so its further carriers may be held by the rearranged host as much as by the defect.", "N_O(+6) has a charge correction of 3.3 eV, so its energy is less sure.", "N_O(+6) fits a point charge poorly, so its correction may be off by 0.2 eV, by a rough estimate.", "N_O(+5) fits a point charge poorly, so its correction may be off by 0.2 eV, by a rough estimate.", "In HSE06 the host traps a hole by itself, 0.10 eV from the band's edge, so a further one that a defect holds no more than 0.05 eV deeper isn't counted."]}, "run_times": ["search of many r²SCAN relaxations, four at a time, in the small cell, 14 runs (96 atoms): 2,070 to 9,640 s each on 16 vCPUs (AMD EPYC).", "r²SCAN relaxation, in the main cell, 88 runs: 79 to 538 s each on 8 vCPUs (AMD EPYC, Intel Xeon).", "HSE06 band edges, in the primitive cell (12 atoms): 17 s on 32 vCPUs (AMD EPYC).", "r²SCAN band edges, in the primitive cell, 2 runs (12 atoms): 8 to 42 s each on 32 vCPUs (AMD EPYC).", "HSE06 relaxation, in the main cell, 37 runs: 7 to 31 s each on one H100.", "r²SCAN relaxation, in the large cell: 94 s on 32 vCPUs (AMD EPYC).", "r²SCAN relaxation, in the large cell, 6 runs: 7 to 12 s each on one H100.", "PBE0 relaxation, in the main cell, 7 runs: 7 to 13 s each on one H100.", "PBE0 band edges, in the primitive cell (12 atoms): 15 s on 32 vCPUs (AMD EPYC)."]}